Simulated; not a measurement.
{"formula": "MnNb3(PO4)6", "space_group": "P1", "property": "Bader charges", "method": {"name": "r²SCAN+U (U = 1.7 eV on Mn), with Bader's analysis of the density", "program": "our DFT code", "known_error": "In our tests on over 100 crystals, our DFT code's and VASP's mean charges of an element differed by 0.01 e in the median, and by about 0.3 e at most, in perchlorates, where our DFT code's match a calculation with all the electrons."}, "notes": ["Sites are numbered by element in the order of the structure's list, and are given only where an element's atoms differ by 0.05 e or more.", "A Bader charge is not an oxidation state: in a salt it's usually smaller, and in an alloy it also counts how the atoms share the space.", "Our own script averages the atoms' charges, and gives any maximum of the density on a bond between two like atoms of a non-metal or metalloid to those atoms.", "The remaining notes are on the crystal's structure and ground state.", "In our tests on oxides, the gap in r²SCAN with a U missed measured ones by 0.5 eV on average, and was about as often too wide as too narrow.", "r²SCAN+U can choose the wrong magnetic order, or give one to a crystal that really has none.", "With a U, an order of the d orbitals can distort a crystal far more than it really does."], "caution": "The crystal's structure or ground state is in some doubt; see the notes after the results.", "values": {"mean_charges_e": {"Mn": 2.04, "Nb": 3.03, "P": 3.91, "O": -1.44}, "charges_of_unlike_sites_e": {"O1": -1.44, "O2": -1.51, "O3": -1.42, "O4": -1.45, "O5": -1.44, "O6": -1.46, "O7": -1.44, "O8": -1.51, "O9": -1.41, "O10": -1.44, "O11": -1.45, "O12": -1.41, "O13": -1.43, "O14": -1.41, "O15": -1.45, "O16": -1.4, "O17": -1.5, "O18": -1.41, "O19": -1.4, "O20": -1.42, "O21": -1.42, "O22": -1.43, "O23": -1.46, "O24": -1.5}, "mean_basin_volumes_Å3": {"Mn": 7.5, "Nb": 8.8, "P": 2.8, "O": 16.3}}, "structure": {"cell": {"a": 8.58, "b": 8.626, "c": 8.874, "alpha": 90.77, "beta": 118.07, "gamma": 119.61}, "sites": [["Mn", "1a", 0, 0, 0], ["Nb", "1a", 0.4242, 0.7113, 0.1406], ["Nb", "1a", 0.4297, 0.2137, 0.6488], ["Nb", "1a", 0.9934, 0.4965, 0.4933], ["P", "1a", 0.2044, 0.8231, 0.3159], ["P", "1a", 0.2052, 0.89, 0.8239], ["P", "1a", 0.488, 0.3802, 0.3121], ["P", "1a", 0.4962, 0.6112, 0.8166], ["P", "1a", 0.9314, 0.1048, 0.309], ["P", "1a", 0.9306, 0.3211, 0.8225], ["O", "1a", 0.0431, 0.8922, 0.847], ["O", "1a", 0.0477, 0.841, 0.1594], ["O", "1a", 0.0811, 0.6387, 0.3489], ["O", "1a", 0.0855, 0.729, 0.6525], ["O", "1a", 0.1148, 0.5042, 0.9843], ["O", "1a", 0.1264, 0.1361, 0.4817], ["O", "1a", 0.285, 0.5591, 0.6463], ["O", "1a", 0.3187, 0.2072, 0.1517], ["O", "1a", 0.3443, 0.0738, 0.7972], ["O", "1a", 0.3451, 0.9858, 0.4925], ["O", "1a", 0.3604, 0.864, 0.9841], ["O", "1a", 0.3639, 0.8117, 0.2875], ["O", "1a", 0.4682, 0.6111, 0.9764], ["O", "1a", 0.4705, 0.55, 0.2837], ["O", "1a", 0.4941, 0.3523, 0.4853], ["O", "1a", 0.5109, 0.4418, 0.7918], ["O", "1a", 0.6808, 0.7918, 0.8428], ["O", "1a", 0.7093, 0.4441, 0.349], ["O", "1a", 0.7195, 0.2787, 0.7965], ["O", "1a", 0.73, 0.9197, 0.2748], ["O", "1a", 0.9067, 0.2647, 0.3438], ["O", "1a", 0.921, 0.365, 0.6512], ["O", "1a", 0.9516, 0.1076, 0.1487], ["O", "1a", 0.952, 0.1609, 0.8419]], "relaxed_in": "r²SCAN+U (U = 1.7 eV on Mn)", "starting_structure": "a calculated one from the Materials Project"}, "ground_state": {"method": "r²SCAN+U", "program": "our DFT code", "energy_above_hull_meV_per_atom": 0, "magnetic_order": "ferromagnetic", "kind_of_order_is_decided_in_this_method": false}, "notes_on_the_results": {"notes": ["The basins leave out 7% of the cell, where the density is under 0.001 electrons per bohr³.", "The remaining notes are on the crystal's structure and ground state.", "The crystal's relaxation began in space group R3 with 34 atoms in the primitive cell, and didn't keep that symmetry.", "The magnetic order is undecided, since the lowest states are too close to rank with confidence. The spins lie 8.6 Å or more apart and hardly couple, so they would be paramagnetic at all but the lowest temperatures.", "The gap depends on the order: in r²SCAN+U and on the same k-points, another state, with opposed spins and no net moment, has a gap that is 0.09 eV wider."]}, "run_times": {"this_property": ["Our DFT code, r²SCAN+U single point with Bader charges (34 atoms, 120 k-points, spin-polarised): 3.1 min on 16 vCPUs (AMD EPYC)."]}}